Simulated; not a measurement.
{"formula": "Tl3Pb2TaS6", "space_group": "C2/m", "property": "relaxed structure and formation energy", "method": {"name": "r²SCAN+rVV10", "program": "dft"}, "notes": ["A learned potential took the relaxation's first steps, and DFT finished it. No distortion of lower symmetry was looked for, except any that an order of spins or orbitals brings, so the crystal may be unstable against one.", "The values with spin–orbit coupling rest on a further run, with no atom moved. All the others leave it out. In our tests on four compounds of Pb, formation energies lay 0.12 eV per atom below measured enthalpies on average without the coupling, and 0.03 below with it.", "The hull is built from a list of measured and predicted phases of these elements, in the same method. Most of those were relaxed by a learned potential and then loosely by DFT, which in a few left the potential's cell as it was.", "In our tests the cohesive energies of 22 transition metals missed by 0.4 eV per atom on average, and a compound carries its elements' errors in proportion.", "Without spin–orbit coupling, which lowers free atoms of Tl, Pb, Bi and Po, the cohesive energy is too high.", "A label such as Tl1 counts that element's sites, in the structure's order.", "The formation energy is relative to hcp Tl, fcc Pb, bcc Ta and orthorhombic S₈.", "Our list of phases has no other structure of this formula, so none was compared.", "Without spin–orbit coupling, the gap in r²SCAN+rVV10 of a compound of Pb, Bi or Po can be far wider than the real one, as it is in PbTe and Bi₂Te₃.", "With spin–orbit coupling a gap in r²SCAN+rVV10 is usually too narrow, so it needn't be nearer the real one than the gap without."], "values": {"formation_energy_eV_per_atom": -0.748, "energy_above_hull_meV_per_atom": 3, "cohesive_energy_eV_per_atom": 4.09, "band_gap_eV": 1.2, "gap_is_direct": false, "least_direct_gap_eV": 1.23, "density_g_per_cm3": 7.61, "volume_Å3_per_atom": 25.46, "magnetic_order": "none", "formation_energy_with_spin_orbit_eV_per_atom": -0.67, "band_gap_with_spin_orbit_eV": 1.01, "least_direct_gap_with_spin_orbit_eV": 1.08, "dimensions_of_bonding": 3, "is_polar": false, "nearest_neighbours_Å": {"Ta–S": 2.47, "Pb–S": 2.89, "Tl–S": 3.05}, "neighbours": {"Tl1": "6 S (4 at 3.09 and 2 at 3.37 Å) [TlS₆ octahedron, angles 68 to 112°]", "Tl2": "6 S (2 at 3.05, 2 at 3.07 and 2 at 3.39 Å)", "Pb": "6 S (4 at 2.89 and 2 at 2.95 Å) [PbS₆ octahedron, angles 74 to 99°]", "Ta": "6 S (4 at 2.47 and 2 at 2.51 Å) [TaS₆ octahedron]", "S1": "1 Ta at 2.51 Å, 2 Pb at 2.95 Å and 3 Tl (2 at 3.05 and 1 at 3.37 Å)", "S2": "1 Ta at 2.47 Å, 2 Pb at 2.89 Å and 3 Tl (1 at 3.07, 1 at 3.09 and 1 at 3.39 Å)"}, "shortest_distances_of_other_pairs_Å": {"Tl–Tl": 3.96}, "lowest_mixture_of_other_formulas": [{"formula": "Tl3TaS4", "space_group": "I-43m", "share_of_atoms": 0.667, "formation_energy_eV_per_atom": -0.79, "structure_is_from": "the Materials Project"}, {"formula": "PbS", "space_group": "Fm-3m", "share_of_atoms": 0.333, "formation_energy_eV_per_atom": -0.671, "structure_is_from": "the Materials Project"}], "energy_above_that_mixture_meV_per_atom": 3}, "structure": {"cell": {"a": 7.106, "b": 12.082, "c": 7.463, "beta": 107.51}, "sites": [["Tl", "2a", 0, 0, 0], ["Tl", "4g", 0, 0.3274, 0], ["Pb", "4h", 0, 0.1661, 0.5], ["Ta", "2d", 0, 0.5, 0.5], ["S", "4i", 0.2858, 0, 0.7123], ["S", "8j", 0.2089, 0.3563, 0.6981]], "relaxed_in": "r²SCAN+rVV10", "before_relaxation": {"source": "a calculated one from the Alexandria database", "space_group": "C2/m", "cell": {"a": 7.171, "b": 12.277, "c": 7.582, "beta": 107.74}, "sites": [["Tl", "2a", 0, 0, 0], ["Tl", "4g", 0, 0.3312, 0], ["Pb", "4h", 0, 0.1669, 0.5], ["Ta", "2d", 0, 0.5, 0.5], ["S", "4i", 0.2848, 0, 0.7073], ["S", "8j", 0.2085, 0.3572, 0.6969]]}}, "notes_on_the_results": {"notes": ["Through its 6 S, each Tl shares edges with 6 Tl, 4 Pb and 2 Ta, and corners with 4 Pb and 2 Ta. Through its 6 S, Pb shares edges with 6 Tl, 3 Pb and 3 Ta, and corners with 6 Tl. Through its 6 S, Ta shares edges with 6 Tl and 6 Pb, and corners with 6 Tl.", "No moments survive from a start with parallel spins.", "The band gap is indirect, from the zone-boundary point k = (0, 0, 0.5) to the zone-boundary point k = (0, 1, 0.5). The least direct gap lies at the zone-boundary point k = (0.5, 0.5, 0). Here k is in the reciprocal axes of the conventional cell."], "on_the_method": {"known_error": "On compounds with a large volume per atom in our tests, it missed measured formation enthalpies by 0.06 eV per atom and volumes by 1.7% on average. Its competing phases and elements may have used any of our builds. Put on one zero, their energies agreed within 0.13 meV per atom in nine of ten, but about one magnetic run in fifty ended in another state."}}, "run_times": {"relaxation_and_ground_state": ["The learned potential PET-MAD, first guess at the structure, which DFT may not use (12 atoms): 10 s on 4 vCPUs (Intel Xeon).", "r²SCAN+rVV10 single point, 2 runs (12 atoms): 9 s (3×3×3 k-mesh) and 16 s (30 k-points, spin-polarised) on 4 vCPUs (Intel Xeon).", "r²SCAN+rVV10 relaxation, 2 runs (12 atoms): 6 s (135 k-points, 5 steps) and 17 s (30 k-points, 7 steps) on 16 vCPUs.", "r²SCAN+rVV10 single point with band energies, 2 runs (12 atoms, 30 k-points): 13 s (bands at 62 k-points) and 14 s (bands at 77 k-points) on 16 vCPUs (Intel Xeon).", "r²SCAN+rVV10+SOC single point with band energies, 2 runs (12 atoms, 3×3×3 k-mesh): 9 s (bands at 8 k-points) and 15 s (with a search for the band edges over many further k-points) on 16 vCPUs (Intel Xeon).", "Together these used 22 vCPU-minutes."]}}